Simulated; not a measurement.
{"title": "A matched pair for the selective deposition of SiGe or Ge: GeCl₄, with no inhibitor, on H-terminated Ge and on SiO₂", "precursor": "GeCl₄ [germanium tetrachloride]", "series": ["Selective deposition: GeCl₄ [germanium tetrachloride], with no inhibitor, on two surfaces. The first is each member in turn, and the second is amorphous SiO₂ with 4.1 OH per nm²", "Selective deposition: each precursor, with no inhibitor, on two surfaces. The first is Ge(100)-(2×1), with one H on each dimer atom, and the second is amorphous SiO₂ with 4.1 OH per nm²"], "method": "Plane-wave PAW DFT, on periodic slabs. Learned potentials quenched any glass and proposed the poses and paths, and r²SCAN+rVV10 refined the lowest, so it gives the structures, bond lengths and charges. The other functionals' energies are single points on those structures, with hybrids only where the slab has a gap. A lower pose or path may exist, and only a few sorts of first reaction were searched.", "known_errors": "Such calculations failed our test of whether they predict a measured selectivity. A kinetic rule, which we fixed beforehand, turned their energies into a call of growth on one surface, on the other, or with no selectivity. It was right for 22 of 50 published cases (44%), where always saying “no selectivity” is right for 25. Of the 25 selective cases it got 6 and had 3 backwards, and it called 9 of the other 25 selective. Where all the functionals agreed it was right for 19 of 38. On 24 further cases it got 11, as does that same guess. This tests the slabs, the energies and that rule together, and says nothing of any one energy's accuracy. The simpler comparisons of rates that are given here weren't tested themselves, and neither they nor the methods' agreement should be read as a forecast of whether or where a film grows. Each surface is one small, ideal patch, which is taken to stay as it is. A rate is that of the most reactive site that was found, however scarce, so a face with few such sites can seem as reactive as one with many. Steps, grain boundaries, dirt, later reactions, the precursor's decomposition in the gas and the growth of nuclei are left out, so a ratio of first steps' rates isn't a film's selectivity. This method's transition states missed our check against measurements: r²SCAN+rVV10 put 18 of 19, mostly of small molecules on silicon and metals, lower against the gas than experiments do, and was off by 0.38 eV on average (76% of their mean size, or 3.7 decades in a rate at 250 °C), and rev-vdW-DF2 by 0.30 eV (59%). A second check judged r²SCAN+rVV10's mean errors by pass marks that we fixed beforehand. Its measurements are mostly of small molecules, and its desorptions mostly of weakly bound ones, near 200 K. The 55 free-energy barriers to desorption from metals were 22% off, mostly too high, which passes, but is no better than guessing one value for all (rev-vdW-DF2 was 30% off, mostly too low, and misses). Without Au and Ag r²SCAN+rVV10's error is 32%, which would miss. The 31 on bare oxides and graphite were 18% off, which passes (rev-vdW-DF2 was 29% off, and misses). The 20 prefactors of desorption were 1.5 decades off, mostly too high, which only just passes, but is no better than guessing one value for all. The 16 free-energy barriers to a first reaction on metals were 26% off, mostly too low, which misses (rev-vdW-DF2 was 26% off, mostly too low, and misses). The 14 free-energy barriers to a layer's decomposition on metals were 51% off, mostly too high, which misses, and is no better than guessing one value for all (rev-vdW-DF2 was 50% off, and misses). The worst was four times too high, in a perfect layer that left its fragments no free site, and 3 more layers gave no value. The 10 chances that a precursor reacts at a collision were 4.2 decades off, too high in 8, which misses, and is no better than guessing one value for all (rev-vdW-DF2 was 4.0 decades off, too high in 8, and misses). About half of those references are our estimates from the dose that saturates a face, whereas the calculation is for its best site. The 12 chances that H₂ or CH₄ reacts at a collision with a metal were 1.6 decades off, too high in 12, which passes (rev-vdW-DF2 was 1.0 decades off, too high in 10, and passes). The 43 full layers' densities were 27% off, which misses. On metals the outcome was right for 42 of 43 molecules that react on heating, and 18 of 27 that leave whole, which misses. Another 5 of its slowest cases hadn't ended. No rate was checked for a precursor of Mo, Ru or Hf, on a native oxide, or for any precursor on a layer. Our H-terminated Ge(100) is taken to keep all its H, but a dimer's loss of H₂ costs only 1.3 eV on average in r²SCAN+rVV10. So a hot face has some bare dimers, whose reactions are left out, and can outweigh those that are given. The SiO₂ slab isn't in its lowest form. The values here count from the slab as it was prepared, unless they say otherwise.", "definitions": "Energies are electronic ones, in eV, with no zero-point term. A binding energy, a top and a reaction energy count from the surface and the molecule apart, and are negative where they lie lower. A reaction's top is its highest saddle, or what stands in for one, and its products may lie higher still. Its barrier is that top above the whole molecule's bound state, as it's given. No barrier was searched between that state and the gas or a path's start, so the desorption barrier is taken as the binding's size. A reaction's values are those of the site where its path was followed, and its product may lie lower at another. A table of the fastest reaction's rates takes each method's own fastest at each temperature. A star marks what is bound to the surface, and ·H a molecule or ligand that has taken up a hydrogen.", "rates": {"about": "Rates are by transition-state theory, from each named method's energies on r²SCAN+rVV10's structures, with a value for each temperature. The spread is the range of the methods' logarithms. rev-vdW-DF2 and optB88-vdW are close kin, so their agreement shows little. Gases are ideal, with their translation, rigid rotation, symmetry number and spin. Calculated vibrations are r²SCAN+rVV10's harmonic ones, of the whole molecule and of the surface's light atoms that it engages. A small imaginary one counts as real, and any under 50 cm⁻¹ is raised to that. Estimated vibrations come from a rule of ours, which turns a gas's rigid motions into soft vibrations and is fitted to calculated ones, so their prefactors are only typical ones. On 919 calculated states, most of them outside that fit, it misses the free energy's thermal part by 12% on average (about 13-fold in a rate at 280 °C), and by far more with bulky ligands, so it's shifted to match a like calculated state where there is one. Every site is taken to cover 0.2 nm², to match the calculated one, to ignore its neighbours and to trap each molecule that strikes it while it's empty. Desorption follows from that by detailed balance. “At once” marks a constant over kT/h, about 10¹³ s⁻¹, where this theory fails and no spread is given. A reaction's rate is how fast an unreacted site is converted for good, if that were its only reaction. A product can fall back until its by-product leaves, or until a further step uses it up, which is assumed to take a second. Only the time that a site spends unreacted is counted, so a rate can exceed that step's. The rate includes the wait for a molecule, so it can't exceed the collisions, and methods that all reach that limit may still differ on the barrier. Tunnelling, other conformers and a weakly bound molecule's free gliding are left out, so the spread isn't the whole error. These are single steps on an ideal face, and not rates of growth.", "celsius": [400, 500, 600], "pressures_Pa": {"precursor": 10}}, "surfaces": {"H-terminated Ge": {"is": "Ge(100)-(2×1), with one H on each dimer atom", "slab's_band_edges_from_the_vacuum_eV": {"r²SCAN+rVV10": {"highest_filled": -4.93, "lowest_empty": -3.54}, "HSE06-D3(BJ)": {"highest_filled": -5.11, "lowest_empty": -3.32}}}, "SiO₂": {"is": "amorphous SiO₂ with 4.1 OH per nm²", "note": "This is one patch of 1.5 nm² of one glass, whose sites differ from each other and from other patches'. It has strained small rings, and hollows about 5 Å deep.", "its_form_here": "These are the values of another form of the surface, 0.02 eV below the prepared one in r²SCAN+rVV10, to which it relaxed once a molecule was taken off.", "slab's_band_edges_from_the_vacuum_eV": {"r²SCAN+rVV10": {"highest_filled": -7.93, "lowest_empty": -1.73}, "HSE06-D3(BJ)": {"highest_filled": -8.87, "lowest_empty": -1.55}}}}, "precursor_on_the_clean_surfaces": {"SiO₂": {"cell": "1.45 nm², 101 atoms before the gas, 1×1 k-points and 540 eV", "whole_molecule": {"held_by": "1 hydrogen bond between its Cl and the face's H", "shortest_distances_Å": {"its Cl to the face's H": 2.28}, "bader_charge_of_the_bound_molecule_e": 0.04, "binding_energy_eV": {"r²SCAN+rVV10": -0.61, "rev-vdW-DF2": -0.56, "optB88-vdW": -0.81, "HSE06-D3(BJ)": -0.77, "ωB97M-V": -0.64, "spread": "0.25 eV (41%)"}, "vibrations": "calculated", "desorption": {"log10_prefactor_per_second_at_500_C": 15.5, "log10_rate_constant_per_second": {"r²SCAN+rVV10": [12.2, 12.6, 12.9], "rev-vdW-DF2": [12.6, 13.0, 13.2], "optB88-vdW": [10.7, 11.3, 11.8], "HSE06-D3(BJ)": [11.0, 11.6, 12.0], "ωB97M-V": [12.0, 12.4, 12.8], "spread": [1.9, 1.7, 1.4]}}}, "fastest_reaction_by_r²SCAN+rVV10_at_500_C": {"equation": "O–H* + GeCl₄ → O–GeCl₃* + HCl", "sort": "exchange of its Cl with the face's O–H", "lengths_at_its_top_Å": {"O–H, parting": 0.99, "Ge–Cl, parting": 2.64, "H–Cl, forming": 2.06, "Ge–O, forming": 1.89}, "barrier_eV": {"r²SCAN+rVV10": 0.99, "rev-vdW-DF2": 1.03, "optB88-vdW": 1.16, "HSE06-D3(BJ)": 1.19, "ωB97M-V": 1.14, "spread": "0.20 eV (20%)"}, "reaction_energy_with_the_by_product_in_the_gas_eV": {"r²SCAN+rVV10": 0.16, "rev-vdW-DF2": 0.21, "optB88-vdW": 0.1, "HSE06-D3(BJ)": 0.11, "ωB97M-V": 0.09, "spread": "0.12 eV (75%)"}, "desorption_barrier_of_the_by_product_eV": {"r²SCAN+rVV10": 0.38, "rev-vdW-DF2": 0.32, "optB88-vdW": 0.38, "HSE06-D3(BJ)": 0.36, "ωB97M-V": 0.32, "spread": "0.06 eV (16%)"}, "vibrations": "calculated", "log10_prefactor_per_second_at_500_C": 11.5}, "log10_rate_of_the_fastest_reaction_per_site_per_second": {"r²SCAN+rVV10": [-3.1, -2.7, -2.4], "rev-vdW-DF2": [-3.8, -3.3, -3.0], "optB88-vdW": [-2.9, -2.5, -2.2], "HSE06-D3(BJ)": [-3.4, -2.9, -2.6], "ωB97M-V": [-4.0, -3.5, -3.1], "spread": [1.1, 1.0, 0.9]}}}}